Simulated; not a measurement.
{"material": "amorphous Si₃N₄ on SiGe", "family": "amorphous insulators on silicon, germanium and other cubic channels", "design": {"channel": "SiGe", "host": "Si", "guest": null, "share": 0.3, "nitrogen": 1}, "what": "one periodic stack of amorphous Si₃N₄ and SiGe(001), with two interfaces", "formula": "Ge44N104Si114", "method": "A stack is periodic, with two abrupt interfaces on SiGe(001), and has no native oxide, interlayer, hydrogen or fixed charge. The insulator has just enough extra anions to take the electrons of the faces' cut bonds. The channel is an unstrained, ordered cell of eight atoms, and not a random alloy. The insulator was melted and quenched between the faces by the learned potential PET-MAD, with every mass set to 25 u, under restraints that keep the channel whole, its back bonds free of anions, the anions apart and the film unpolarised. Then r²SCAN relaxed it for up to about eight steps at one k-point, with the channel's inner planes held, and lined up the two sides by the potentials at their atoms. The insulator's edges are medians over 4 cells of the glass alone, which PET-MAD quenched and r²SCAN relaxed. They are from PBE0 with 1/ε∞ of exact exchange, in one snapshot of PET-MAD's zero-point and 300 K vibrations. The channel's edges are HSE06's at r²SCAN's lattice, with the valence edge raised as spin–orbit coupling raises r²SCAN's. The code is our DFT code, but for the channel's lattice and spin–orbit shift and the glass's ε∞, which are VASP's.", "check_against_measurements": {"summary": "This method failed its check, against internal photoemission from one group on 12 channels and photoemission from seven groups on silicon. Between channels, a change in the insulator's conduction edge over the channel's valence edge was 0.68 eV off (root mean square), where 0.5 was allowed and predicting no change gives 0.70. A change of insulator was 0.69 eV off for electrons, against 0.64, and 0.87 for holes, against 0.92. Without silica, both were about twice as far off as predicting no change. Against internal photoemission, the conduction edges of insulators other than silica lay 0.5 eV too low on silicon, on average, and 0.5 eV too high on germanium. Barriers for holes were 0.7 eV too high on average, and Al₂O₃'s and HfO₂'s on silicon 0.9 to 2.3 eV too high. Nine of the alloy channels weren't compared, SiGe among them. The channel's gap, which the barrier for electrons subtracts, is unchecked, as are the density, the permittivity and the bonds.", "properties": {}}, "caveats": ["The potential feels no long-range field, and it sets where the ions near the interface end up, and so the interface's dipole. Melting eight pairs again in r²SCAN moved their mean barriers by up to 0.7 eV, and the standard errors leave that out.", "A stack has a gap if r²SCAN gives it over 0.3 eV at its one k-point. The others are averaged in, and the mean is unsound if they are the majority.", "By our own rule, a cell is partly crystallised if its cations' strongest Bragg peak is over half a perfect crystal's. Glassy ones have 0.15 to 0.4 of it, and some lie between.", "The hybrid's gaps of these glasses can miss those of real films by about 2 eV either way. Silica's is 9.9 eV against a measured 8.9 (Afanas'ev and Stesmans, 2000)."], "this_stack": {"electron_barrier_ev": null, "hole_barrier_ev": null, "r2scan_gap_at_one_k_point_ev": 0.032}, "mean_of_all_stacks": {"electron_barrier_ev": null, "hole_barrier_ev": null, "percent_with_a_gap": 20.0}, "partly_crystallised": false, "strongest_bragg_peak_of_the_cations": 0.145, "mean_atom_of_the_channel_faces": {"bonds_to_insulator_anions": 1.875, "bonds_to_insulator_cations": 0.188, "bonds_along_the_face": 0.125, "share_with_under_four_bonds": 0.125}, "largest_force_left_ev_angstrom": 0.074, "quench_ps": 13.8, "structure_from_learned_potential": {"lattice_angstrom": [[11.106, 0.0, 0.0], [0.0, 11.106, 0.0], [0.0, 0.0, 33.981]], "sites_fractional": [["Si", 0.048, 0.0266, 0.4159], ["Ge", 0.2532, 0.2435, 0.4117], ["Si", 0.9881, 0.4714, 0.4047], ["Ge", 0.2394, 0.7288, 0.4058], ["Si", 0.5409, 0.077, 0.4191], ["Ge", 0.7751, 0.2642, 0.3992], ["Si", 0.5782, 0.5238, 0.4117], ["Ge", 0.7686, 0.7516, 0.4047], ["Si", 0.1326, 0.3722, 0.3675], ["Ge", 0.3957, 0.1337, 0.3693], ["Si", 0.1274, 0.8811, 0.3684], ["Ge", 0.3995, 0.6116, 0.3738], ["Si", 0.6403, 0.3864, 0.3621], ["Ge", 0.8961, 0.1105, 0.3697], ["Si", 0.6305, 0.9016, 0.3763], ["Ge", 0.8895, 0.6203, 0.3628], ["Si", 0.0085, 0.2475, 0.3277], ["Ge", 0.2571, 0.0056, 0.3283], ["Si", 0.0092, 0.756, 0.3263], ["Ge", 0.2558, 0.5037, 0.3287], ["Si", 0.5087, 0.2587, 0.3262], ["Ge", 0.751, 0.0031, 0.3283], ["Si", 0.5088, 0.7602, 0.3323], ["Ge", 0.7556, 0.5107, 0.3221], ["Si", 0.1223, 0.125, 0.286], ["Ge", 0.3778, 0.375, 0.286], ["Si", 0.1223, 0.625, 0.286], ["Ge", 0.3778, 0.875, 0.286], ["Si", 0.6223, 0.125, 0.286], ["Ge", 0.8778, 0.375, 0.286], ["Si", 0.6223, 0.625, 0.286], ["Ge", 0.8778, 0.875, 0.286], ["Si", 0.0027, 0.0, 0.2451], ["Ge", 0.2472, 0.25, 0.2451], ["Si", 0.0027, 0.5, 0.2451], ["Ge", 0.2472, 0.75, 0.2451], ["Si", 0.5027, 0.0, 0.2451], ["Ge", 0.7472, 0.25, 0.2451], ["Si", 0.5027, 0.5, 0.2451], ["Ge", 0.7472, 0.75, 0.2451], ["Si", 0.1223, 0.375, 0.2043], ["Ge", 0.3778, 0.125, 0.2043], ["Si", 0.1223, 0.875, 0.2043], ["Ge", 0.3778, 0.625, 0.2043], ["Si", 0.6223, 0.375, 0.2043], ["Ge", 0.8778, 0.125, 0.2043], ["Si", 0.6223, 0.875, 0.2043], ["Ge", 0.8778, 0.625, 0.2043], ["Si", 0.0027, 0.25, 0.1634], ["Ge", 0.2472, 0.0, 0.1634], ["Si", 0.0027, 0.75, 0.1634], ["Ge", 0.2472, 0.5, 0.1634], ["Si", 0.5027, 0.25, 0.1634], ["Ge", 0.7472, 0.0, 0.1634], ["Si", 0.5027, 0.75, 0.1634], ["Ge", 0.7472, 0.5, 0.1634], ["Si", 0.1223, 0.125, 0.1226], ["Ge", 0.3778, 0.375, 0.1226], ["Si", 0.1223, 0.625, 0.1226], ["Ge", 0.3778, 0.875, 0.1226], ["Si", 0.6223, 0.125, 0.1226], ["Ge", 0.8778, 0.375, 0.1226], ["Si", 0.6223, 0.625, 0.1226], ["Ge", 0.8778, 0.875, 0.1226], ["Si", 0.0021, 0.0042, 0.0812], ["Ge", 0.2424, 0.25, 0.077], ["Si", 0.0041, 0.5041, 0.08], ["Ge", 0.2341, 0.7563, 0.0809], ["Si", 0.5006, 0.0065, 0.082], ["Ge", 0.7433, 0.2481, 0.0828], ["Si", 0.5013, 0.5011, 0.0839], ["Ge", 0.7483, 0.7475, 0.0803], ["Si", 0.1108, 0.3811, 0.0343], ["Ge", 0.3818, 0.1238, 0.0368], ["Si", 0.1063, 0.8775, 0.0371], ["Ge", 0.3731, 0.6247, 0.0458], ["Si", 0.6128, 0.3705, 0.0448], ["Ge", 0.873, 0.1289, 0.0414], ["Si", 0.622, 0.8835, 0.0425], ["Ge", 0.8888, 0.6333, 0.0369], ["Si", 0.9472, 0.2796, 0.9972], ["Ge", 0.2574, 0.9845, 0.9967], ["Si", 0.9348, 0.8025, 0.9871], ["Ge", 0.2812, 0.4862, 0.9988], ["Si", 0.5004, 0.2604, 0.9964], ["Ge", 0.7882, 0.9617, 0.0019], ["Si", 0.4693, 0.7756, 0.0097], ["Ge", 0.7527, 0.4813, 0.0057], ["Si", 0.6992, 0.9614, 0.7433], ["Si", 0.6267, 0.3121, 0.4681], ["N", 0.8439, 0.8978, 0.5173], ["N", 0.6134, 0.8251, 0.6393], ["Si", 0.908, 0.5054, 0.7877], ["N", 0.2397, 0.2682, 0.832], ["Si", 0.8502, 0.7055, 0.7162], ["N", 0.4834, 0.688, 0.5741], ["N", 0.6368, 0.2614, 0.7575], ["N", 0.2395, 0.0212, 0.5899], ["N", 0.1404, 0.2404, 0.7573], ["Si", 0.6567, 0.513, 0.6763], ["Si", 0.0225, 0.206, 0.5423], ["Si", 0.7947, 0.0779, 0.8047], ["N", 0.578, 0.629, 0.7707], ["N", 0.9956, 0.1974, 0.9587], ["N", 0.1219, 0.1529, 0.4312], ["N", 0.6072, 0.4603, 0.4573], ["Si", 0.9691, 0.6407, 0.4647], ["N", 0.2785, 0.5239, 0.9442], ["N", 0.5946, 0.1078, 0.8773], ["N", 0.8051, 0.7402, 0.9633], ["N", 0.778, 0.2118, 0.8266], ["N", 0.3993, 0.1588, 0.7795], ["Si", 0.0005, 0.2722, 0.7506], ["N", 0.2506, 0.9169, 0.5099], ["N", 0.9371, 0.2441, 0.7073], ["N", 0.5298, 0.2695, 0.5039], ["Si", 0.105, 0.9513, 0.9236], ["N", 0.731, 0.7368, 0.8195], ["N", 0.881, 0.204, 0.6401], ["Si", 0.743, 0.33, 0.7931], ["N", 0.7777, 0.9528, 0.8314], ["Si", 0.712, 0.3312, 0.94], ["N", 0.6734, 0.6764, 0.5112], ["N", 0.5759, 0.9532, 0.7816], ["Si", 0.8521, 0.8177, 0.8371], ["Si", 0.3383, 0.6966, 0.597], ["Si", 0.6253, 0.7147, 0.7291], ["N", 0.6429, 0.5488, 0.6255], ["Si", 0.3833, 0.0332, 0.6168], ["N", 0.5013, 0.9677, 0.9235], ["N", 0.6559, 0.0822, 0.5294], ["Si", 0.7409, 0.4208, 0.6123], ["Si", 0.1875, 0.4523, 0.6745], ["N", 0.8993, 0.3551, 0.7748], ["Si", 0.3352, 0.3756, 0.9347], ["N", 0.4095, 0.9713, 0.664], ["N", 0.0144, 0.2992, 0.499], ["Si", 0.6481, 0.8713, 0.8171], ["N", 0.7415, 0.8162, 0.7362], ["Si", 0.9588, 0.5735, 0.5769], ["N", 0.0386, 0.9481, 0.4588], ["N", 0.0321, 0.8536, 0.9533], ["N", 0.7406, 0.3885, 0.6633], ["N", 0.8898, 0.1383, 0.554], ["N", 0.4935, 0.8755, 0.5114], ["Si", 0.2907, 0.9533, 0.6998], ["N", 0.8685, 0.7581, 0.448], ["N", 0.1629, 0.8834, 0.8815], ["Si", 0.6875, 0.2318, 0.868], ["Si", 0.0165, 0.2285, 0.6651], ["Si", 0.6633, 0.2395, 0.5344], ["Si", 0.6434, 0.921, 0.602], ["N", 0.7545, 0.3066, 0.4975], ["N", 0.3845, 0.3545, 0.9814], ["N", 0.1366, 0.1255, 0.5209], ["N", 0.3598, 0.857, 0.9831], ["N", 0.5568, 0.577, 0.8521], ["Si", 0.5167, 0.0132, 0.5392], ["Si", 0.1254, 0.1715, 0.9303], ["N", 0.7019, 0.2819, 0.5838], ["Si", 0.5029, 0.2831, 0.784], ["N", 0.2045, 0.0457, 0.9488], ["N", 0.0245, 0.0721, 0.9017], ["Si", 0.4184, 0.0004, 0.7868], ["N", 0.0661, 0.5719, 0.4334], ["N", 0.6652, 0.6429, 0.4266], ["Si", 0.1668, 0.5966, 0.8369], ["Si", 0.3779, 0.9113, 0.4796], ["Si", 0.8094, 0.1656, 0.598], ["N", 0.6204, 0.0168, 0.7039], ["N", 0.5027, 0.7776, 0.7062], ["N", 0.4099, 0.666, 0.6425], ["N", 0.5541, 0.8509, 0.8543], ["N", 0.6662, 0.5077, 0.9601], ["Si", 0.4617, 0.5503, 0.7505], ["Si", 0.8859, 0.3725, 0.4796], ["N", 0.3876, 0.0998, 0.5305], ["N", 0.9031, 0.6336, 0.759], ["Si", 0.3511, 0.6982, 0.6897], ["N", 0.418, 0.3704, 0.8926], ["N", 0.2831, 0.8174, 0.449], ["Si", 0.2579, 0.6064, 0.9026], ["N", 0.7622, 0.4834, 0.8081], ["N", 0.6687, 0.8325, 0.5625], ["N", 0.5998, 0.2141, 0.9596], ["N", 0.4824, 0.2304, 0.6961], ["Si", 0.4439, 0.8339, 0.9409], ["N", 0.2381, 0.8145, 0.687], ["N", 0.0888, 0.2524, 0.5873], ["N", 0.3827, 0.7451, 0.8967], ["N", 0.5194, 0.498, 0.7024], ["Si", 0.4975, 0.9866, 0.8722], ["N", 0.6345, 0.2038, 0.4299], ["Si", 0.624, 0.1761, 0.7115], ["Si", 0.2727, 0.7667, 0.7666], ["Si", 0.797, 0.2555, 0.6813], ["N", 0.6672, 0.729, 0.9069], ["Si", 0.4363, 0.3726, 0.7097], ["Si", 0.5426, 0.4232, 0.8671], ["N", 0.762, 0.017, 0.5972], ["N", 0.5346, 0.7296, 0.9668], ["N", 0.8245, 0.3541, 0.9787], ["N", 0.9949, 0.7905, 0.8218], ["N", 0.0538, 0.5561, 0.8062], ["N", 0.0473, 0.7472, 0.4927], ["Si", 0.0424, 0.3987, 0.6042], ["Si", 0.7883, 0.8239, 0.9208], ["N", 0.1316, 0.1246, 0.6593], ["N", 0.0732, 0.3748, 0.6539], ["N", 0.1272, 0.7473, 0.7506], ["N", 0.2578, 0.7362, 0.8184], ["Si", 0.2903, 0.8439, 0.8551], ["N", 0.287, 0.26, 0.4681], ["N", 0.5066, 0.9925, 0.5895], ["Si", 0.6678, 0.6578, 0.9521], ["N", 0.7229, 0.6231, 0.7024], ["N", 0.2664, 0.5074, 0.8612], ["Si", 0.0242, 0.696, 0.7824], ["N", 0.3481, 0.6498, 0.7418], ["N", 0.3239, 0.9219, 0.7537], ["N", 0.3718, 0.972, 0.8385], ["Si", 0.7077, 0.5814, 0.473], ["Si", 0.1376, 0.2124, 0.479], ["N", 0.2143, 0.2916, 0.915], ["Si", 0.7845, 0.7613, 0.5395], ["Si", 0.56, 0.7564, 0.5362], ["Si", 0.0452, 0.7848, 0.8717], ["N", 0.343, 0.1855, 0.6248], ["N", 0.889, 0.363, 0.4273], ["Si", 0.2476, 0.037, 0.5401], ["N", 0.8868, 0.4458, 0.5957], ["N", 0.2287, 0.1001, 0.6895], ["Si", 0.5539, 0.6787, 0.6209], ["N", 0.3, 0.3564, 0.6856], ["N", 0.4184, 0.399, 0.7611], ["N", 0.7772, 0.1995, 0.9127], ["Si", 0.8971, 0.1157, 0.9267], ["N", 0.7698, 0.9869, 0.9408], ["N", 0.5697, 0.3297, 0.8267], ["Si", 0.9341, 0.856, 0.4798], ["N", 0.9667, 0.7359, 0.6876], ["N", 0.0987, 0.5214, 0.5819], ["N", 0.4412, 0.0489, 0.4574], ["Si", 0.154, 0.8495, 0.4784], ["N", 0.6648, 0.369, 0.8925], ["Si", 0.6308, 0.0853, 0.9278], ["Si", 0.4092, 0.1828, 0.4892], ["Si", 0.1109, 0.7238, 0.6992], ["Si", 0.3416, 0.2061, 0.6743], ["Si", 0.7922, 0.016, 0.5452], ["Si", 0.5416, 0.8994, 0.6783], ["Si", 0.2567, 0.2308, 0.787], ["Si", 0.2765, 0.3513, 0.8684], ["N", 0.8967, 0.8126, 0.8857], ["Si", 0.5446, 0.714, 0.8763], ["N", 0.8893, 0.6908, 0.5628], ["N", 0.1982, 0.5967, 0.683], ["N", 0.12, 0.6544, 0.8826], ["N", 0.8617, 0.5332, 0.4818], ["Si", 0.1926, 0.155, 0.6119], ["N", 0.8051, 0.0624, 0.7574], ["Si", 0.6612, 0.6, 0.8124]]}, "structure_after_r2scan": {"lattice_angstrom": [[11.106, 0.0, 0.0], [0.0, 11.106, 0.0], [0.0, 0.0, 33.981]], "sites_fractional": [["Si", 0.0423, 0.0243, 0.4166], ["Ge", 0.2455, 0.2407, 0.413], ["Si", 0.9794, 0.4637, 0.4072], ["Ge", 0.2593, 0.7504, 0.4022], ["Si", 0.5349, 0.0747, 0.4201], ["Ge", 0.7668, 0.26, 0.4002], ["Si", 0.5731, 0.5213, 0.412], ["Ge", 0.7639, 0.7476, 0.4068], ["Si", 0.1276, 0.371, 0.368], ["Ge", 0.3916, 0.1341, 0.3696], ["Si", 0.1252, 0.8833, 0.368], ["Ge", 0.3995, 0.6114, 0.3733], ["Si", 0.6368, 0.3844, 0.3627], ["Ge", 0.8908, 0.1089, 0.3706], ["Si", 0.6303, 0.8992, 0.3768], ["Ge", 0.886, 0.6194, 0.364], ["Si", 0.0059, 0.2451, 0.3282], ["Ge", 0.2567, 0.0061, 0.328], ["Si", 0.0067, 0.7537, 0.3266], ["Ge", 0.2526, 0.5022, 0.329], ["Si", 0.5065, 0.2575, 0.3263], ["Ge", 0.7496, 0.0014, 0.3282], ["Si", 0.5094, 0.7589, 0.3319], ["Ge", 0.7539, 0.5085, 0.3228], ["Si", 0.1223, 0.125, 0.286], ["Ge", 0.3778, 0.375, 0.286], ["Si", 0.1223, 0.625, 0.286], ["Ge", 0.3778, 0.875, 0.286], ["Si", 0.6223, 0.125, 0.286], ["Ge", 0.8778, 0.375, 0.286], ["Si", 0.6223, 0.625, 0.286], ["Ge", 0.8778, 0.875, 0.286], ["Si", 0.0027, 0.0, 0.2451], ["Ge", 0.2472, 0.25, 0.2451], ["Si", 0.0027, 0.5, 0.2451], ["Ge", 0.2472, 0.75, 0.2451], ["Si", 0.5027, 0.0, 0.2451], ["Ge", 0.7472, 0.25, 0.2451], ["Si", 0.5027, 0.5, 0.2451], ["Ge", 0.7472, 0.75, 0.2451], ["Si", 0.1223, 0.375, 0.2043], ["Ge", 0.3778, 0.125, 0.2043], ["Si", 0.1223, 0.875, 0.2043], ["Ge", 0.3778, 0.625, 0.2043], ["Si", 0.6223, 0.375, 0.2043], ["Ge", 0.8778, 0.125, 0.2043], ["Si", 0.6223, 0.875, 0.2043], ["Ge", 0.8778, 0.625, 0.2043], ["Si", 0.0027, 0.25, 0.1634], ["Ge", 0.2472, 0.0, 0.1634], ["Si", 0.0027, 0.75, 0.1634], ["Ge", 0.2472, 0.5, 0.1634], ["Si", 0.5027, 0.25, 0.1634], ["Ge", 0.7472, 0.0, 0.1634], ["Si", 0.5027, 0.75, 0.1634], ["Ge", 0.7472, 0.5, 0.1634], ["Si", 0.1223, 0.125, 0.1226], ["Ge", 0.3778, 0.375, 0.1226], ["Si", 0.1223, 0.625, 0.1226], ["Ge", 0.3778, 0.875, 0.1226], ["Si", 0.6223, 0.125, 0.1226], ["Ge", 0.8778, 0.375, 0.1226], ["Si", 0.6223, 0.625, 0.1226], ["Ge", 0.8778, 0.875, 0.1226], ["Si", 0.9998, 0.0008, 0.0783], ["Ge", 0.2433, 0.2497, 0.0781], ["Si", 0.0046, 0.5027, 0.0811], ["Ge", 0.2282, 0.7565, 0.0781], ["Si", 0.5014, 0.0046, 0.0832], ["Ge", 0.7415, 0.2487, 0.0835], ["Si", 0.5005, 0.5004, 0.0848], ["Ge", 0.7452, 0.7479, 0.0824], ["Si", 0.1101, 0.3782, 0.0357], ["Ge", 0.3904, 0.1281, 0.0392], ["Si", 0.1135, 0.8911, 0.0267], ["Ge", 0.3705, 0.6204, 0.047], ["Si", 0.6126, 0.3722, 0.0455], ["Ge", 0.8681, 0.1287, 0.0413], ["Si", 0.6176, 0.8782, 0.0441], ["Ge", 0.8794, 0.6274, 0.0407], ["Si", 0.9486, 0.2781, 0.9986], ["Ge", 0.2808, 0.9889, 0.998], ["Si", 0.909, 0.7871, 0.9936], ["Ge", 0.277, 0.4828, 0.0009], ["Si", 0.5008, 0.263, 0.9981], ["Ge", 0.7782, 0.9582, 0.0039], ["Si", 0.4713, 0.7653, 0.0113], ["Ge", 0.7515, 0.4757, 0.0061], ["Si", 0.6933, 0.9547, 0.7446], ["Si", 0.6194, 0.3087, 0.4692], ["N", 0.8359, 0.8934, 0.5183], ["N", 0.6036, 0.8193, 0.6405], ["Si", 0.9032, 0.4955, 0.7888], ["N", 0.2337, 0.2578, 0.8346], ["Si", 0.8429, 0.6973, 0.7178], ["N", 0.4721, 0.6832, 0.5754], ["N", 0.6289, 0.256, 0.7592], ["N", 0.2326, 0.0159, 0.591], ["N", 0.1287, 0.209, 0.7612], ["Si", 0.647, 0.5066, 0.6777], ["Si", 0.0154, 0.2036, 0.5439], ["Si", 0.7851, 0.068, 0.8068], ["N", 0.5723, 0.6226, 0.7723], ["N", 0.0003, 0.1923, 0.9615], ["N", 0.1135, 0.1521, 0.432], ["N", 0.6015, 0.4559, 0.4572], ["Si", 0.9622, 0.634, 0.4668], ["N", 0.2704, 0.5162, 0.9462], ["N", 0.5897, 0.099, 0.8792], ["N", 0.8034, 0.726, 0.9625], ["N", 0.7631, 0.2043, 0.8268], ["N", 0.392, 0.1481, 0.7818], ["Si", 0.9932, 0.2511, 0.7522], ["N", 0.2434, 0.9152, 0.5104], ["N", 0.9283, 0.2341, 0.7085], ["N", 0.5228, 0.2662, 0.5049], ["Si", 0.1103, 0.9394, 0.931], ["N", 0.7291, 0.7262, 0.8217], ["N", 0.8721, 0.1995, 0.6411], ["Si", 0.747, 0.3187, 0.7906], ["N", 0.7729, 0.9424, 0.8334], ["Si", 0.7117, 0.3263, 0.9407], ["N", 0.6634, 0.6728, 0.5122], ["N", 0.5719, 0.9464, 0.7837], ["Si", 0.848, 0.8089, 0.8401], ["Si", 0.3307, 0.671, 0.5988], ["Si", 0.6185, 0.7079, 0.7305], ["N", 0.6343, 0.5438, 0.6266], ["Si", 0.3756, 0.028, 0.6184], ["N", 0.4956, 0.9536, 0.9246], ["N", 0.6484, 0.0785, 0.5303], ["Si", 0.7317, 0.4148, 0.6138], ["Si", 0.1792, 0.4451, 0.6771], ["N", 0.8989, 0.3442, 0.7759], ["Si", 0.328, 0.3681, 0.9375], ["N", 0.4013, 0.9647, 0.6655], ["N", 0.0057, 0.2955, 0.5002], ["Si", 0.6441, 0.8602, 0.8184], ["N", 0.735, 0.809, 0.7373], ["Si", 0.9494, 0.5716, 0.58], ["N", 0.032, 0.9436, 0.459], ["N", 0.0465, 0.8542, 0.9776], ["N", 0.7298, 0.3811, 0.6646], ["N", 0.8831, 0.1345, 0.5553], ["N", 0.4857, 0.873, 0.5129], ["Si", 0.283, 0.946, 0.7017], ["N", 0.8631, 0.7524, 0.4498], ["N", 0.1601, 0.8662, 0.889], ["Si", 0.6498, 0.2311, 0.8608], ["Si", 0.0079, 0.2217, 0.6663], ["Si", 0.6552, 0.2358, 0.5356], ["Si", 0.6356, 0.9156, 0.6035], ["N", 0.7461, 0.3026, 0.4988], ["N", 0.3782, 0.3497, 0.9841], ["N", 0.1301, 0.1243, 0.5223], ["N", 0.3635, 0.8484, 0.9851], ["N", 0.5522, 0.5675, 0.8531], ["Si", 0.5097, 0.0102, 0.5408], ["Si", 0.1266, 0.1612, 0.9334], ["N", 0.6935, 0.2775, 0.585], ["Si", 0.4925, 0.2754, 0.7856], ["N", 0.2114, 0.0393, 0.9513], ["N", 0.0218, 0.0506, 0.909], ["Si", 0.4127, 0.9896, 0.789], ["N", 0.0536, 0.5591, 0.4364], ["N", 0.6585, 0.6401, 0.4276], ["Si", 0.1605, 0.5865, 0.8386], ["Si", 0.3725, 0.9129, 0.481], ["Si", 0.8012, 0.1605, 0.5992], ["N", 0.6126, 0.0103, 0.7054], ["N", 0.4949, 0.7695, 0.7073], ["N", 0.4015, 0.6574, 0.6443], ["N", 0.5485, 0.841, 0.8551], ["N", 0.6671, 0.4951, 0.9588], ["Si", 0.4554, 0.5439, 0.7523], ["Si", 0.8768, 0.3692, 0.4811], ["N", 0.3803, 0.0962, 0.5316], ["N", 0.8972, 0.6244, 0.7605], ["Si", 0.3427, 0.6905, 0.6922], ["N", 0.4108, 0.3659, 0.8959], ["N", 0.2814, 0.8215, 0.4491], ["Si", 0.253, 0.5951, 0.9039], ["N", 0.7548, 0.4705, 0.8074], ["N", 0.6599, 0.8253, 0.5643], ["N", 0.5962, 0.214, 0.9615], ["N", 0.4736, 0.2237, 0.6984], ["Si", 0.4434, 0.8215, 0.9423], ["N", 0.2303, 0.8072, 0.6887], ["N", 0.0811, 0.2496, 0.589], ["N", 0.3782, 0.7319, 0.8983], ["N", 0.5108, 0.4915, 0.7039], ["Si", 0.4927, 0.9758, 0.8749], ["N", 0.6283, 0.2008, 0.4308], ["Si", 0.6158, 0.1697, 0.7131], ["Si", 0.2655, 0.7588, 0.7692], ["Si", 0.7884, 0.2483, 0.6826], ["N", 0.6625, 0.7188, 0.9073], ["Si", 0.4279, 0.3659, 0.7119], ["Si", 0.5337, 0.4181, 0.8703], ["N", 0.7538, 0.0121, 0.5979], ["N", 0.5349, 0.7168, 0.9685], ["N", 0.8283, 0.3533, 0.9795], ["N", 0.9901, 0.7811, 0.8246], ["N", 0.0463, 0.5471, 0.808], ["N", 0.0434, 0.7436, 0.4933], ["Si", 0.0333, 0.3943, 0.6069], ["Si", 0.7793, 0.8164, 0.9222], ["N", 0.1241, 0.1202, 0.6606], ["N", 0.0633, 0.3698, 0.6563], ["N", 0.1203, 0.7394, 0.7527], ["N", 0.2486, 0.7278, 0.8213], ["Si", 0.2871, 0.8314, 0.8589], ["N", 0.2794, 0.2567, 0.4689], ["N", 0.4989, 0.9877, 0.5909], ["Si", 0.6649, 0.6454, 0.9518], ["N", 0.7157, 0.6156, 0.7035], ["N", 0.2602, 0.4964, 0.8624], ["Si", 0.0175, 0.6875, 0.7843], ["N", 0.3416, 0.6434, 0.7443], ["N", 0.3173, 0.9129, 0.7558], ["N", 0.3645, 0.9609, 0.8412], ["Si", 0.6996, 0.5774, 0.4743], ["Si", 0.1297, 0.2104, 0.4804], ["N", 0.2109, 0.2813, 0.917], ["Si", 0.7756, 0.7569, 0.5404], ["Si", 0.5507, 0.7525, 0.5376], ["Si", 0.0411, 0.774, 0.8739], ["N", 0.3352, 0.1795, 0.6268], ["N", 0.8793, 0.3566, 0.4286], ["Si", 0.2402, 0.0338, 0.5414], ["N", 0.8784, 0.4432, 0.5977], ["N", 0.2204, 0.0919, 0.6907], ["Si", 0.5465, 0.6751, 0.6225], ["N", 0.2907, 0.3487, 0.6883], ["N", 0.4141, 0.3935, 0.7632], ["N", 0.7764, 0.188, 0.9209], ["Si", 0.897, 0.1068, 0.9325], ["N", 0.7654, 0.9738, 0.9431], ["N", 0.5473, 0.3149, 0.831], ["Si", 0.9289, 0.8515, 0.4813], ["N", 0.9595, 0.729, 0.6893], ["N", 0.0896, 0.5205, 0.5858], ["N", 0.435, 0.0485, 0.4585], ["Si", 0.1492, 0.8463, 0.4785], ["N", 0.6581, 0.3544, 0.8927], ["Si", 0.6434, 0.0918, 0.9287], ["Si", 0.4015, 0.1805, 0.4906], ["Si", 0.1039, 0.7167, 0.7013], ["Si", 0.3326, 0.1988, 0.6765], ["Si", 0.7848, 0.0128, 0.5461], ["Si", 0.5329, 0.893, 0.6801], ["Si", 0.2455, 0.2076, 0.791], ["Si", 0.2715, 0.3413, 0.8708], ["N", 0.8952, 0.8066, 0.8895], ["Si", 0.5392, 0.7051, 0.8769], ["N", 0.8821, 0.6863, 0.563], ["N", 0.1915, 0.5895, 0.6855], ["N", 0.1131, 0.6421, 0.8846], ["N", 0.8509, 0.5284, 0.4834], ["Si", 0.1852, 0.1496, 0.6135], ["N", 0.7995, 0.0543, 0.7596], ["Si", 0.6574, 0.5901, 0.8133]]}, "definitions": "The barrier for holes is the channel's valence edge less the insulator's, and that for electrons is the insulator's conduction edge less the channel's. By our own rule, the glass's valence edge passes over one filled level for every 20 anions, which in oxides usually puts it 0.2 to 0.7 eV under the highest, and with nitrogen can put it further. Its conduction edge passes over up to as many empty levels that are spread over fewer than ten atoms.", "notes_on_the_results": {"why_null": "Most of this design's stacks have no gap, so charge can cross their interfaces and pin the line-up. The mean barriers are left null, as are those of each stack with no gap."}, "run_times": ["r²SCAN and HSE06 on the channel's crystal in our DFT code (8 atoms): 40 s on 16 vCPUs (AMD EPYC).", "melt, quench and vibrations of the glass with PET-MAD, 6 runs (133 atoms): 1,193 to 2,616 s each on 4 vCPUs (AMD EPYC, Intel Xeon).", "r²SCAN relaxation of the glass in our DFT code, 4 runs (133 atoms): 79 to 290 s each on 16 vCPUs (AMD EPYC, Intel Xeon).", "levels of the glass in our DFT code, once with HSE06 and twice with dielectric-dependent PBE0, 4 runs (133 atoms): 159 to 554 s each on 16 vCPUs (AMD EPYC).", "r²SCAN relaxation of the glass in our DFT code, with no result, 2 runs: 426 to 489 s each on 16 vCPUs (AMD EPYC, Intel Xeon).", "melt and quench of the insulator on the channel with PET-MAD, 10 runs (262 atoms): 524 to 1,491 s each on 16 vCPUs (AMD EPYC, Intel Xeon).", "r²SCAN relaxation of the stack in our DFT code, 10 runs (262 atoms): 174 to 521 s each on 16 vCPUs (Intel Xeon)."]}